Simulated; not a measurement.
{"material": "amorphous Al₅₃Si₄₇ oxide", "nominal_atomic_percent": {"Al": 19.38, "O": 63.44, "Si": 17.18}, "how_its_cells_were_made": "The learned potential PET-MAD-S 1.6 cooled 6 melts of about 101 atoms (starting temperature 3800 to 4300 K) at 85 to 94 K/ps, with its pressure corrected to DFT's, to 45% of their starting temperature, and then to 300 K in a few ps. VASP, in r²SCAN+rVV10 without spin, then relaxed each glass's atoms and volume at 0 K. Springs kept the hot anions from pairing. So fast a quench leaves more disorder than a real glass has, and the composition may really crystallise or unmix.", "cell": "Number 3 of 6. One cell's values scatter about the glass's.", "atoms_in_the_cell": {"Al": 20, "O": 66, "Si": 18}, "structure": {"method": "A learned potential's quench, last relaxed in r²SCAN+rVV10 by our DFT code.", "cubic_cell_side_angstrom": 10.903, "positions_angstrom": {"Al": [[3.68, 8.42, 7.52], [7.22, 6.32, 9.67], [6.57, 2.99, 9.04], [4.89, 7.88, 4.5], [4.56, 0.2, 1.21], [3.9, 2.58, 8.34], [3.79, 3.59, 5.96], [6.66, 8.74, 8.16], [1.5, 1.95, 7.22], [6.55, 10.18, 3.19], [7.79, 5.89, 6.8], [0.88, 2.81, 9.98], [8.98, 4.39, 9.26], [8.12, 9.08, 5.01], [1.73, 5.99, 5.44], [4.85, 3.13, 0.56], [0.79, 9.89, 1.0], [9.36, 5.89, 1.03], [2.33, 8.75, 4.46], [0.92, 6.65, 2.46]], "O": [[6.38, 8.8, 4.35], [7.87, 9.22, 6.86], [8.58, 7.38, 1.31], [4.05, 6.9, 8.37], [5.94, 2.4, 7.5], [3.71, 1.8, 1.11], [1.5, 7.22, 4.23], [10.27, 9.02, 8.24], [8.42, 0.45, 10.64], [2.05, 5.97, 7.08], [5.81, 0.13, 0.02], [4.47, 4.78, 0.27], [9.24, 4.88, 7.5], [1.43, 2.98, 0.67], [7.22, 7.02, 8.02], [10.9, 5.73, 5.64], [6.47, 2.97, 1.14], [1.52, 8.34, 1.86], [8.23, 2.17, 2.94], [2.65, 4.5, 4.91], [10.05, 9.65, 1.4], [4.98, 2.6, 9.75], [10.82, 4.33, 9.66], [0.38, 3.26, 6.78], [8.76, 4.29, 1.41], [5.14, 6.15, 4.61], [5.16, 0.11, 2.8], [0.74, 0.55, 6.63], [3.69, 8.45, 3.21], [8.5, 6.73, 5.36], [1.98, 5.3, 2.55], [3.58, 8.31, 5.67], [10.68, 1.54, 9.66], [1.25, 10.09, 4.43], [3.18, 2.12, 6.68], [9.34, 4.23, 4.92], [7.08, 4.63, 9.18], [9.85, 9.84, 5.79], [8.88, 5.92, 10.17], [6.95, 4.45, 3.32], [0.28, 6.05, 0.73], [10.16, 6.15, 3.06], [2.04, 8.86, 7.9], [3.47, 9.8, 0.9], [3.55, 7.16, 0.79], [8.36, 2.62, 9.23], [2.16, 2.34, 8.86], [8.95, 8.65, 3.56], [2.26, 5.24, 9.63], [8.95, 0.4, 8.01], [10.11, 1.13, 4.52], [7.77, 10.85, 4.29], [5.94, 6.95, 10.57], [3.89, 4.3, 7.68], [1.02, 9.53, 10.24], [4.35, 4.19, 2.91], [2.22, 2.64, 3.1], [5.6, 6.34, 2.13], [1.41, 0.48, 1.65], [6.86, 4.56, 6.36], [5.2, 3.1, 5.13], [7.35, 9.2, 9.7], [7.45, 9.71, 1.59], [0.53, 7.08, 9.25], [7.78, 2.16, 5.58], [5.13, 9.3, 7.72]], "Si": [[0.77, 5.74, 10.08], [9.16, 1.18, 9.42], [3.09, 5.66, 8.26], [5.54, 5.25, 3.33], [8.51, 1.42, 4.33], [8.87, 8.78, 1.98], [2.1, 1.91, 1.64], [9.59, 5.84, 4.52], [3.16, 8.45, 1.64], [9.31, 9.88, 7.35], [0.14, 10.9, 5.26], [0.82, 8.66, 8.93], [2.77, 4.15, 3.26], [10.23, 4.31, 6.31], [7.21, 10.29, 10.87], [4.9, 6.26, 0.65], [7.61, 3.47, 2.16], [6.5, 3.04, 6.07]]}}, "density": {"method": "The volume that VASP's r²SCAN+rVV10 gave after the learned potential's quench.", "known_error": "It was 4% from the measured density (root mean square) in 45 oxide glasses and dense films.", "g_per_cm3": 2.69}, "thermal_conductivity": {"method": "Calculated by the harmonic theory of Allen and Feldman, in r²SCAN+rVV10 without spin, by our plane-wave PAW DFT code. That relaxed the cell's atoms again at its volume, to 0.003 eV/Å, and found its force constants by perturbation theory, at 500 eV and Γ. They were interpolated to 4×4×4 wavevectors, with the long-ranged forces of the Born charges. A mode's diffusivity sums its couplings to the others by the heat flux, and we gave that sum's delta function a Gaussian's standard deviation of 1.5 meV, which is four spacings of the lower half of the modes. The modes have Bose–Einstein statistics, and the structure is frozen at every temperature. Anharmonicity, the long free paths of sound waves, any electrons' heat and a film's interfaces are left out.", "known_error": "It usually reads low, and it failed its check on films. For about 55 bulk oxide glasses at room temperature, it gave a median 0.8 of the measured value, and 0.65 to 1.1 for eight in ten. About a quarter of those were measured as diffusivities, which we multiplied by our own heat capacities. For 19 oxide and nitride films the median was 0.8 too, but that range was 0.5 to 1.6, and it predicted the changes between one laboratory's films no better than assuming none. In–Zn and In–Ga–Zn oxides read 0.45 to 0.75, and no oxide of Hf or Zr could be checked. Other temperatures are nearly unchecked, and the cold values can be much lower still, as Si₃N₄'s was at 100 K.", "at_300_k_w_per_m_k": 1.07, "along_x_y_and_z_at_300_k_w_per_m_k": [1.16, 1.0, 1.04], "by_temperature_w_per_m_k": {"100 K": 0.481, "150 K": 0.704, "200 K": 0.864, "250 K": 0.981, "300 K": 1.07, "400 K": 1.18, "500 K": 1.25, "600 K": 1.29}}, "dielectric_response": {"method": "Perturbation theory in r²SCAN+rVV10 by our DFT code, on a shifted 2×2×2 mesh, with the ions' part from the harmonic modes at Γ. One soft mode can dominate that part in a cell.", "known_error": "These weren't themselves checked against measurements. In 356 oxide cells both constants were a median 2% above those of a method in VASP, whose static constant erred by about 25% against measured oxides. That one was 1.6 to 1.8 times too high for five of nine films with much La or Zr, and only 0.4 to 0.6 of the four highest measured constants, those of Nb₂O₅, SrTa₂O₆, LaLuO₃ and a bismuth borate.", "electronic_dielectric_constant": 2.49, "static_dielectric_constant": 6.13, "mean_born_charges_e": {"Al": 2.74, "O": -1.69, "Si": 3.17}}, "run_times": ["r²SCAN+rVV10 relaxation, perturbation theory with a field and Allen–Feldman sums in our DFT code (104 atoms): 359 s on 16 vCPUs (AMD EPYC)."]}